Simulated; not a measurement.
{"formula": "PaCl4", "space_group": "I4_1/amd", "property": "surface energy and band edges", "of": {"face": "(1 0 0)", "termination": "Cl, with PaCl2 at 2.62 Å beneath it as cut"}, "method": {"name": "r²SCAN+rVV10 on a slab", "program": "dft", "known_error": "Magnets with a gap are untested, and on ten faces of other crystals ionisation energies were on average 0.8 eV too low in r²SCAN and 0.4 eV off in HSE06, and up to 1.7 and 1.1 too low."}, "notes": ["The slab was started in the crystal's magnetic order, and no other was tried at the face.", "Its f electrons can settle in other orbitals than the crystal's, which isn't checked directly. In our tests that moved a metal's surface energy by about 0.1 J/m², and made an oxide's far too high.", "The band edges are the crystal's own, and leave out the face's states in the gap.", "The moments are sizes, for each element's outermost atoms, however deep those lie. Each is within a sphere whose radius is about 0.4 of its atom's shortest bond, so a change in that bond at the face changes the value by that alone.", "The cut isn't flat, but goes round some atoms.", "The cut breaks 6.4 Pa–Cl (2.90 Å) bonds per nm², for the two new faces together.", "The slab's atoms weren't shaken in DFT, so any distortion that orders the orbitals at the face may have been missed. In our tests with a U on six faces whose ions have a choice of orbitals, shaking lowered two surface energies, by 12 and 23%.", "The slab is bare and stoichiometric. A learned potential (PET-OMat) chose its cut and starting positions, from which r²SCAN+rVV10 relaxed it, with its middle held. A reconstruction may have been missed.", "The remaining notes are on the crystal's structure and ground state.", "Few compounds of Pa have been made, so a missing competing phase is likelier than usual.", "A partly filled 5f shell has several states in r²SCAN, and a calculation can end in one that is up to 0.1 eV per atom above the lowest, with another gap and another ranking of the magnetic orders.", "r²SCAN puts the filled 5f levels of protactinium too high and the empty ones too low, so the real gap may be much wider than r²SCAN's, as it was by 1.5 to 2 eV in our tests of three dioxides.", "With spin–orbit coupling a gap in r²SCAN+rVV10 is usually too narrow, so it needn't be nearer the real one than the gap without.", "r²SCAN+rVV10 can choose the wrong magnetic order, or give one to a crystal that really has none."], "caution": "Some of these results are doubtful; see the notes after them.", "values": {"surface_energy_J_per_m2": 0.34, "ionisation_energy_eV": 6.33, "electron_affinity_eV": 5.48, "gap_at_face_eV": 0.33, "filled_surface_states_above_valence_top_eV": 0.42, "empty_surface_states_below_conduction_bottom_eV": 0.11, "tensile_surface_stress_averaged_over_directions_N_per_m": -0.3, "outer_atoms_move_out_from_slab_middle_A": {"Cl": -0.22}, "moment_within_spheres_of_topmost_atoms_μB": {"Pa": 0.87}, "their_moment_within_spheres_in_the_crystal_μB": {"Pa": 0.92}}, "structure": {"origin_choice": 2, "cell": {"a": 8.384, "c": 7.481}, "sites": [["Pa", "4a", 0, 0.75, 0.125], ["Cl", "16h", 0, 0.0619, 0.2009]], "relaxed_in": "r²SCAN+rVV10", "starting_structure": "a measured one from the Crystallography Open Database", "slab": {"atoms": 50, "thickness_A": 21.0, "surface_cell": {"a": 7.48, "b": 8.38, "gamma": 90.0}}}, "ground_state": {"method": "r²SCAN+rVV10", "program": "dft", "energy_above_hull_meV_per_atom": 0, "magnetic_order": "antiferromagnetic"}, "notes_on_the_results": {"notes": ["Those differ slightly, which adds to the error of any difference between the runs, and can by itself fail a check.", "The final run leaves forces of up to 0.23 eV/Å, so the slab isn't fully relaxed.", "The final run lies 0.03 J/m² above the end of the relaxation, so it may be in another state of its spins or orbitals, in which the atoms weren't relaxed.", "A calculation of the band edges in HSE06 failed.", "The values leave out spin–orbit coupling, which takes the crystal's gap from 0.86 to 0.72 eV, and can move both band edges.", "The remaining notes are on the crystal's structure and ground state.", "The ground state's moments on protactinium are the spins alone, without the orbital moments that spin–orbit coupling brings. The real moments on protactinium, and their order, may be quite different, or they may vanish."]}, "run_times": {"this_property": ["The learned potential PET-OMat, first guess at the structure, which DFT may not use (10 atoms): 7 s on 4 vCPUs (Intel Xeon).", "The learned potential PET-OMat, screening and relaxations of candidate slabs, 3 runs (at most 96 atoms): from 44 s (1 face) to 6.3 min (13 faces) on 16 vCPUs (AMD EPYC), summing to 8.2 min.", "r²SCAN+rVV10 relaxation in a fixed cell, 5 runs (spin-polarised, cell with vacuum): from 33 s (20 atoms, 16 k-points, 5 steps) to 2.9 min (60 atoms, 8 k-points, 6 steps) on 16 vCPUs (AMD EPYC), summing to 8.1 min.", "r²SCAN+rVV10 single point, 8 runs (spin-polarised): from 21 s (20 atoms, 9 k-points, cell with vacuum) to 1.9 min (60 atoms, 12 k-points, cell with vacuum) on 16 vCPUs, summing to 8.1 min.", "r²SCAN+rVV10 single point, 2 runs (10 atoms, spin-polarised): 31 s (112 k-points) and 39 s (144 k-points) on 4 vCPUs (AMD EPYC).", "r²SCAN+rVV10 single point with band energies, 3 runs (spin-polarised, cell with vacuum): from 78 s (30 atoms, 16 k-points, bands at 13 k-points) to 3.1 min (60 atoms, 12 k-points, bands at 14 k-points) on 16 vCPUs, summing to 7.1 min.", "r²SCAN+rVV10 single point with band energies, 2 runs (10 atoms, bands at 1 k-point, spin-polarised): 11 s (3×3×3 k-mesh) and 15 s (4×4×4 k-mesh) on 4 vCPUs (AMD EPYC).", "HSE06 single point with band energies, 2 runs (10 atoms, 3×3×3 k-mesh, bands at 2 k-points, spin-polarised): 62 to 68 s each on 16 vCPUs (AMD EPYC).", "PBEsol+U single point, 2 runs (10 atoms, 2×2×2 k-mesh, spin-polarised): 7 to 9 s each on 4 vCPUs (AMD EPYC).", "PBEsol+U search for the lowest filling of the orbitals (10 atoms, 2×2×2 k-mesh, spin-polarised, light settings): 16 s on 4 vCPUs (AMD EPYC).", "HSE06 single point, with its SCF unconverged, 3 runs (6 k-points, spin-polarised, cell with vacuum): from 3.8 min (30 atoms) to 9.7 min (40 atoms) on 16 vCPUs (AMD EPYC), summing to 20 min.", "HSE06 single point, unfinished (40 atoms, 6 k-points, spin-polarised, cell with vacuum): 5.0 h on 16 vCPUs (AMD EPYC).", "HSE06 single point (20 atoms, 9 k-points, spin-polarised, cell with vacuum): 18 min on 16 vCPUs (AMD EPYC).", "r²SCAN+rVV10 relaxation in a fixed cell (30 atoms, 9 k-points, spin-polarised, cell with vacuum, 5 steps): 11 min on 16 vCPUs (AMD EPYC).", "r²SCAN+rVV10 single point, 2 runs (30 atoms, spin-polarised, cell with vacuum): 5.6 min (6 k-points) and 8.4 min (16 k-points) on 16 vCPUs (AMD EPYC).", "Together these used 106 vCPU-hours.", "These runs were for 3 cuts of its faces together."]}}